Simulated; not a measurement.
{"formula": "Sr3Cu2P4", "space_group": "C2/m", "property": "relaxed structure and formation energy", "method": {"name": "r²SCAN", "program": "dft", "known_error": "On compounds other than oxides and halides in our tests, it missed measured formation enthalpies by 0.06 eV per atom and volumes by 1.6% on average. Its competing phases and elements may have used any of our builds. Put on one zero, their energies agreed within 0.13 meV per atom in nine of ten, but about one magnetic run in fifty ended in another state."}, "notes": ["A learned potential took the relaxation's first steps, and DFT finished it. No distortion of lower symmetry was looked for, except any that an order of spins or orbitals brings, so the crystal may be unstable against one.", "The hull is built from a list of measured and predicted phases of these elements, in the same method. Most of those were relaxed by a learned potential and then loosely by DFT, which in a few left the potential's cell as it was.", "In our tests the cohesive energies of 22 transition metals missed by 0.4 eV per atom on average, and a compound carries its elements' errors in proportion.", "The states at the Fermi level are averaged over about 0.1 eV.", "A label such as Sr1 counts that element's sites, in the structure's order.", "The formation energy is relative to fcc Sr (ferromagnetic in r²SCAN, unlike the real metal; the moments lower that metal by about 8 meV per Sr atom), fcc Cu and black P (measured enthalpies usually start from red P or else from white P, which lies higher).", "Our list of phases has no other structure of this formula, so none was compared."], "values": {"formation_energy_eV_per_atom": -0.913, "energy_above_hull_meV_per_atom": 44, "cohesive_energy_eV_per_atom": 3.88, "band_gap_eV": 0.0, "states_at_fermi_level_per_eV_per_atom": 0.12, "unenhanced_sommerfeld_coefficient_mJ_per_K2_per_mol_of_atoms": 0.29, "density_g_per_cm3": 4.39, "volume_Å3_per_atom": 21.59, "magnetic_order": "none", "dimensions_of_bonding": 3, "is_polar": false, "nearest_neighbours_Å": {"Cu–P": 2.27, "Sr–P": 3.02}, "neighbours": {"Sr1": "8 P (2 at 3.02, 4 at 3.20 and 2 at 3.27 Å) and 4 Cu at 3.21 Å", "Sr2": "8 P at 3.13 to 3.39 Å and 4 Cu (2 at 3.25, 1 at 3.30 and 1 at 3.33 Å)", "Cu": "3 P at 2.27 Å [CuP₃ trigonal plane]", "P1": "2 Cu at 2.27 Å (127° apart) and 6 Sr at 3.02 to 3.27 Å", "P2": "1 Cu at 2.27 Å, 2 P at 2.34 Å and 6 Sr at 3.20 to 3.39 Å"}, "shortest_distances_of_other_pairs_Å": {"Sr–Sr": 3.74}, "lowest_mixture_of_other_formulas": [{"formula": "SrCuP", "space_group": "P6_3/mmc", "share_of_atoms": 0.381, "formation_energy_eV_per_atom": -0.958, "structure_is_from": "the Materials Project"}, {"formula": "Sr3P4", "space_group": "Fdd2", "share_of_atoms": 0.333, "formation_energy_eV_per_atom": -1.147, "structure_is_from": "the Materials Project"}, {"formula": "Sr2Cu3P4", "space_group": "Ibam", "share_of_atoms": 0.286, "formation_energy_eV_per_atom": -0.734, "structure_is_by_analogy": true}], "energy_above_that_mixture_meV_per_atom": 44}, "structure": {"cell": {"a": 11.372, "b": 4.066, "c": 8.559, "beta": 100.96}, "sites": [["Sr", "2a", 0, 0, 0], ["Sr", "4i", 0.3605, 0, 0.344], ["Cu", "4i", 0.3662, 0, 0.7344], ["P", "4i", 0.0874, 0, 0.3562], ["P", "4i", 0.2783, 0, 0.9511]], "relaxed_in": "r²SCAN", "before_relaxation": {"source": "a calculated one from the Alexandria database", "space_group": "C2/m", "cell": {"a": 11.391, "b": 4.094, "c": 8.582, "beta": 100.9}, "sites": [["Sr", "2a", 0, 0, 0], ["Sr", "4i", 0.3593, 0, 0.3437], ["Cu", "4i", 0.3665, 0, 0.7343], ["P", "4i", 0.0859, 0, 0.3574], ["P", "4i", 0.2793, 0, 0.9546]]}}, "notes_on_the_results": {"notes": ["Through its 8 P, Sr1 shares faces with 6 Sr, edges with 6 Sr and 4 Cu, and corners with 8 Sr and 2 Cu. Through its 8 P, Sr2 shares faces with 6 Sr, edges with 6 Sr and 4 Cu, and corners with 8 Sr and 5 Cu. Through its 3 P, Cu shares edges with 6 Sr, and corners with 6 Sr and 2 Cu (Cu–P–Cu 127°).", "The relaxed crystal is itself among the listed phases, one from Alexandria.", "No moments survive from a start with parallel spins.", "It has no gap, as the valence and conduction bands overlap, by at least 0.39 eV."]}, "run_times": {"relaxation_and_ground_state": ["The learned potential PET-MAD, first guess at the structure, which DFT may not use (9 atoms): 14 s on 4 vCPUs (AMD EPYC).", "r²SCAN single point, 2 runs (9 atoms): 11 s (48 k-points, spin-polarised) and 14 s (180 k-points, light settings) on 4 vCPUs (AMD EPYC).", "r²SCAN single point, 2 runs (9 atoms): 7 s (180 k-points, spin-polarised, light settings) and 10 s (480 k-points) on 16 vCPUs (AMD EPYC).", "r²SCAN relaxation, 2 runs (9 atoms): 13 s (200 k-points, 6 steps) and 17 s (480 k-points, 5 steps) on 16 vCPUs (AMD EPYC).", "r²SCAN single point with band energies, 2 runs (9 atoms, 240 k-points): 16 s (bands at 353 k-points) and 21 s (bands at 1,085 k-points) on 16 vCPUs (AMD EPYC).", "r²SCAN single point with band energies, 2 runs (9 atoms, 240 k-points): 22 s (bands at 31 k-points) and 22 s (bands at 15 k-points) on 4 vCPUs (AMD EPYC).", "Together these used 28 vCPU-minutes."]}}